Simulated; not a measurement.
{"formula": "Cu3Zn2Al", "space_group": "Cmmm", "property": "optical response and colour of a metal", "method": {"name": "r²SCAN", "program": "dft", "known_error": "In our tests on 21 metals, its reflectance near 633 nm missed the measured one by 4 percentage points in the median, but by 19 to 28 in copper, TiN and AuAl₂, and in an earlier test by 38 in VN."}, "notes": ["The spectrum is that of independent particles, without local fields or spin–orbit coupling. The free electrons' damping isn't calculated, but taken as 0.1 eV. The transitions between bands are smeared by 0.1 eV, and their lifetimes, which would smooth peaks and dips, are left out.", "A reflectance is a flat surface's at normal incidence, and the colour is that of its mirror reflection in daylight. They and ε are means over polarisations. The film is free-standing and has that mean ε, and the sunlight is AM1.5G. The sphere is far smaller than the wavelength, and a value for a range is a mean over photon energy. The dip is the lowest clear local minimum from 390 to 750 nm, and its place is only rough.", "r²SCAN puts the filled d bands of Cu too high, so any transitions from them begin too low, in a true metal by some tenths of an eV.", "The lowest plasmon is taken as the first energy at which ε₁ rises through zero with an ε₂ under 2, or under 5 if that zero is sharp. The strongest peak of energy loss can lie far higher. Over 8 eV ε₁ often grazes zero, so the plasmon can be many eV wide, and another zero could have counted. Its energy hasn't been tested against measurement."], "structure": {"cell": {"a": 4.077, "b": 12.223, "c": 3.027}, "sites": [["Cu", "2a", 0, 0, 0], ["Cu", "4i", 0, 0.3338, 0], ["Zn", "4j", 0, 0.1671, 0.5], ["Al", "2c", 0.5, 0, 0.5]], "relaxed_in": "r²SCAN", "starting_structure": "a calculated one from the Alexandria database"}, "values": {"unscreened_plasma_energy_of_free_electrons_eV": 8.49, "least_unscreened_plasma_energy_over_polarisations_eV": 8.38, "polarisation_of_plasmon_and_onset": "none, as they are those of the mean ε", "lowest_plasmon_eV": 14.57, "interband_onset_eV": null, "reflectance_percent": {"450 nm": 59, "550 nm": 51, "633 nm": 43, "650 nm": 41}, "permittivity_at_633_nm": {"ε1": 1.4, "ε2": 12}, "dip_in_reflectance": {"wavelength_nm": 660, "reflectance_percent": 41}, "interband_ε2": {"0.5 eV": 31, "0.75 eV": 12, "1 eV": 4.0, "1.25 eV": 2.0, "1.5 eV": 1.3, "2 eV": 12, "3 eV": 16, "5 eV": 5.2}, "colour_CIELAB": {"L*": 76, "a*": -3, "b*": -8, "C*": 9}, "sunlight_absorbed_by_an_opaque_piece_percent": 26, "daylight_through_a_10_nm_film_percent": 26, "width_of_hyperbolic_range_eV": 0.0, "absorption_of_a_small_sphere_in_water_um2_per_um3": {"400 to 700 nm": 16, "700 to 1350 nm": 3.9}, "mean_interband_ε2_from_800_to_2500_nm": 7.8}, "ground_state": {"method": "r²SCAN", "program": "dft", "energy_above_hull_meV_per_atom": 13, "magnetic_order": "none"}, "notes_on_the_results": {"notes": ["The free electrons' plasma energy is 8.49 eV (8.7 along a, 8.4 along b and 8.4 along c). The mean ε₁ first rises through zero at 1.88 eV, but with an ε₂ of 8.5 that is too damped to count as a plasmon. The lowest zero that is sharp, or has little loss, is the plasmon at 14.57 eV.", "Up to 8 eV, the mean ε₂ of the transitions between bands has a local peak of 20 at 2.5 eV. It is already over 1 at 0.3 eV, the lowest energy that is looked at, so no onset is given. A clear window, in which it stays under 1 just above the plasmon, is looked for only where the plasmon lies under 5 eV.", "At 633 nm, by axis, ε is 1.1 + 10i along a, −0.23 + 9.6i along b and 3.3 + 16i along c. Depending on the polarisation, it reflects 41% along a, 42% along b and 47% along c, a contrast of 6 points.", "Between 0.5 and 5 eV, a small sphere of it in water absorbs with its most prominent peak at 1.78 eV, where its cross-section for each volume is 35 μm² per μm³ and ε is −4.9 + 4.4i for the polarisation that absorbs most. By 5 eV that cross-section has risen further, to 102. The sphere's plasmon needs ε₁ near −3.5 and a small ε₂.", "From 2.14 eV to 2.49 eV, ε₁ is negative for one polarisation and positive for another, and that is the widest of several such stretches. But to count as hyperbolic it has to be larger in size than ε₂ in both, and no such range is 0.05 eV wide. Within that stretch it comes nearest at 2.32 eV, where ε is 1.2 + 18i along a, 2.7 + 17i along b and −3.6 + 22i along c."]}, "run_times": {"this_property": ["r²SCAN single point with independent-particle optics (6 atoms, 756 k-points, 25 empty bands): 13 min on 4 vCPUs (AMD EPYC)."]}}